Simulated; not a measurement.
{"formula": "Ni2GaAl2", "space_group": "P-3m1", "property": "orbital make-up of the electronic states", "method": {"name": "r²SCAN, with Löwdin's projections of the states", "program": "our DFT code", "known_error": "In our tests on 61 crystals, our DFT code and VASP agreed within 0.05 eV on a centre and 1 point on a share nine times in ten, but another choice of orbitals often changes a share by 10 to 60% of itself, and typically moves a centre by 0.1 eV, or by 0.3 for an early metal's d and 0.7 for a metal's p."}, "notes": ["Our DFT code projects the states on free atoms' orbitals, made orthogonal by Löwdin's method, and our own script averages over energy, so counts and shares are approximate.", "A shell's centre is the mean energy of the middle 80% of its filled states, over all its element's atoms, and its marks are the means around their 10% and 90% points. Its count includes its share of the bonds, so a formally empty shell has one too.", "Energies are from the Fermi level, and states are counted down to −12 eV, or −17 for Ga 4s, Ga 4p and Al 3p. A shell may have gaps between its marks, so its centre is a mean and needn't be a level. Weight in a distant band can pull a mark far out, and the centre too.", "Densities of states are of both spins, and are converged to about 5%, except beside narrow peaks and in dips. Those at the Fermi level are averaged over about 0.1 eV, so beside a steep edge they take in its tail.", "The rest of the states lies in shells that aren't named, such as most elements' outer s, or in no orbital, as between the atoms. Most metals' empty p shells aren't projected on, so their neighbours' counts and shares take in part of that weight."], "values": {"filled_shells": {"Ni 3d": {"electrons_per_atom": 8.9, "centre_eV": -2.38, "lower_mark_eV": -4.0, "upper_mark_eV": -1.3}, "Ga 4s": {"electrons_per_atom": 1.1, "centre_eV": -7.35, "lower_mark_eV": -10.2, "upper_mark_eV": -3.1}, "Ga 4p": {"electrons_per_atom": 2.4, "centre_eV": -4.17, "lower_mark_eV": -8.0, "upper_mark_eV": -1.0}, "Al 3p": {"electrons_per_atom": 2.2, "centre_eV": -3.84, "lower_mark_eV": -8.4, "upper_mark_eV": -0.9}}, "states_at_the_fermi_level_per_eV_per_atom": 0.25, "mean_states_per_eV_per_atom_in_ranges_from_the_fermi_level": {"−1.5 to 0 eV": 0.53, "−0.3 to 0 eV": 0.25, "0 to 0.3 eV": 0.24, "0 to 1.5 eV": 0.23}, "shares_at_the_fermi_level_percent": {"Ni 3d": 45, "Al 3p": 27, "Ga 4p": 15, "Ga 4s": 2, "the rest": 11}, "states_at_the_fermi_level_per_eV_per_atom_of_its_element": {"Ni 3d": 0.28, "Ga 4s": 0.03, "Ga 4p": 0.19, "Al 3p": 0.17}}, "structure": {"cell": {"a": 3.999, "c": 4.891}, "sites": [["Ni", "2d", "1/3", "2/3", 0.1486], ["Ga", "1a", 0, 0, 0], ["Al", "2d", "1/3", "2/3", 0.6479]], "relaxed_in": "r²SCAN", "starting_structure": "a calculated one from the Open Quantum Materials Database"}, "ground_state": {"method": "r²SCAN", "program": "our DFT code", "energy_above_hull_meV_per_atom": 10, "magnetic_order": "none"}, "notes_on_the_results": {"notes": ["Within 1.5 eV of the Fermi level the density of states, per eV and atom and averaged over about 0.1 eV, is highest (0.81) at −1.05 eV. Within 1.5 eV of the Fermi level it is lowest (0.20) at +0.90 eV."]}, "run_times": {"this_property": ["Our DFT code, r²SCAN single point with density of states (5 atoms, 700 k-points, 5,054-point k-mesh for the density of states): 41 s on 4 vCPUs (Intel Xeon)."]}}